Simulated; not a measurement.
{"formula": "Y2MgF8", "space_group": "C2/m", "property": "infrared spectrum", "method": {"name": "r²SCAN, from the harmonic vibrations at Γ and the Born charges", "program": "dft", "known_error": "In our tests of r²SCAN on 200 measured infrared and Raman lines of 41 crystals, half of the frequencies were within 1.6% and nine in ten within 7%, soft ones worst, but no intensity was compared with a measurement."}, "notes": ["By symmetry, the optical modes are 9Ag + 6Bg, seen in Raman spectra alone; and 6Au + 9Bu, seen in infrared spectra alone.", "Only a few kinds of bond are examined in naming a mode's motion, so it may also stretch others.", "The lines are at their harmonic, transverse frequencies. Stability away from Γ wasn't calculated. Intensities are areas, averaged over directions and for a mole of the formula as it's written. A relative one has the largest as 100, and is null where symmetry forbids the line. Brackets give the direction of the field that is absorbed. Only the main shares of the kinetic energy are given.", "The remaining notes are on the crystal's structure and ground state.", "The gap of a halide in r²SCAN is typically 25 to 35% too narrow, by our tests."], "caution": "Some of these results are doubtful; see the notes after them.", "structure": {"cell": {"a": 9.401, "b": 7.015, "c": 4.549, "beta": 108.85}, "sites": [["Y", "4i", 0.3238, 0, 0.6205], ["Mg", "2a", 0, 0, 0], ["F", "4i", 0.1328, 0, 0.7631], ["F", "4i", 0.4191, 0, 0.2003], ["F", "8j", 0.1432, 0.1909, 0.2663]], "relaxed_in": "r²SCAN", "starting_structure": "a calculated one from the Alexandria database"}, "values": {"infrared_active_lines": 15, "strongest_line_cm-1": 404, "its_intensity_km_per_mol": 652, "total_intensity_km_per_mol": 3330, "highest_polar_longitudinal_frequency_cm-1": 693, "lines": [{"frequency_cm-1": 113, "symmetry": "Ag", "relative_intensity": null, "raman_active": true, "kinetic_energy": "F 88%"}, {"frequency_cm-1": 126, "symmetry": "Au (∥ b)", "relative_intensity": 3, "raman_active": false, "kinetic_energy": "F 93%"}, {"frequency_cm-1": 128, "symmetry": "Bg", "relative_intensity": null, "raman_active": true, "kinetic_energy": "F 99%"}, {"frequency_cm-1": 134, "symmetry": "Ag", "relative_intensity": null, "raman_active": true, "kinetic_energy": "Y 85%"}, {"frequency_cm-1": 147, "symmetry": "Bu (⊥ b)", "relative_intensity": 39, "raman_active": false, "kinetic_energy": "F 74%, Y 24%"}, {"frequency_cm-1": 147, "symmetry": "Bg", "relative_intensity": null, "raman_active": true, "kinetic_energy": "F 100%"}, {"frequency_cm-1": 185, "symmetry": "Au (∥ b)", "relative_intensity": 51, "raman_active": false, "kinetic_energy": "F 77%, Y 19%"}, {"frequency_cm-1": 193, "symmetry": "Bu (⊥ b)", "relative_intensity": 41, "raman_active": false, "kinetic_energy": "F 93%"}, {"frequency_cm-1": 205, "symmetry": "Bg", "relative_intensity": null, "raman_active": true, "kinetic_energy": "F 59%, Y 41%"}, {"frequency_cm-1": 221, "symmetry": "Ag", "relative_intensity": null, "raman_active": true, "kinetic_energy": "Y 84%, F 16%"}, {"frequency_cm-1": 231, "symmetry": "Au (∥ b)", "relative_intensity": 0, "raman_active": false, "kinetic_energy": "F 95%"}, {"frequency_cm-1": 247, "symmetry": "Bu (⊥ b)", "relative_intensity": 75, "raman_active": false, "kinetic_energy": "F 66%, Y 32%"}, {"frequency_cm-1": 251, "symmetry": "Bg", "relative_intensity": null, "raman_active": true, "kinetic_energy": "F 71%, Y 29%"}, {"frequency_cm-1": 268, "symmetry": "Ag", "relative_intensity": null, "raman_active": true, "kinetic_energy": "F 96%"}, {"frequency_cm-1": 278, "symmetry": "Bu (⊥ b)", "relative_intensity": 20, "raman_active": false, "kinetic_energy": "F 73%, Y 16%"}, {"frequency_cm-1": 285, "symmetry": "Au (∥ b)", "relative_intensity": 18, "raman_active": false, "kinetic_energy": "F 79%"}, {"frequency_cm-1": 296, "symmetry": "Bg", "relative_intensity": null, "raman_active": true, "kinetic_energy": "F 76%, Y 24%"}, {"frequency_cm-1": 312, "symmetry": "Bu (⊥ b)", "relative_intensity": 33, "raman_active": false, "kinetic_energy": "F 85%"}, {"frequency_cm-1": 312, "symmetry": "Au (∥ b)", "relative_intensity": 0, "raman_active": false, "kinetic_energy": "Mg 46%, F 43%"}, {"frequency_cm-1": 313, "symmetry": "Ag", "relative_intensity": null, "raman_active": true, "kinetic_energy": "F 99%"}, {"frequency_cm-1": 341, "symmetry": "Ag", "relative_intensity": null, "raman_active": true, "kinetic_energy": "F 98%"}, {"frequency_cm-1": 355, "symmetry": "Ag", "relative_intensity": null, "raman_active": true, "kinetic_energy": "F 95%"}, {"frequency_cm-1": 359, "symmetry": "Bu (⊥ b)", "relative_intensity": 21, "raman_active": false, "kinetic_energy": "Mg 61%, F 35%"}, {"frequency_cm-1": 401, "symmetry": "Bu (⊥ b)", "relative_intensity": 9, "raman_active": false, "kinetic_energy": "Mg 58%, F 28%", "motion": "stretches Mg–F"}, {"frequency_cm-1": 404, "symmetry": "Au (∥ b)", "relative_intensity": 100, "raman_active": false, "kinetic_energy": "F 70%, Mg 26%", "motion": "stretches Mg–F"}, {"frequency_cm-1": 414, "symmetry": "Bg", "relative_intensity": null, "raman_active": true, "kinetic_energy": "F 95%", "motion": "stretches Mg–F"}, {"frequency_cm-1": 454, "symmetry": "Ag", "relative_intensity": null, "raman_active": true, "kinetic_energy": "F 98%", "motion": "stretches Mg–F"}, {"frequency_cm-1": 470, "symmetry": "Bu (⊥ b)", "relative_intensity": 20, "raman_active": false, "kinetic_energy": "F 90%", "motion": "stretches Mg–F"}, {"frequency_cm-1": 576, "symmetry": "Ag", "relative_intensity": null, "raman_active": true, "kinetic_energy": "F 95%", "motion": "stretches Mg–F"}, {"frequency_cm-1": 606, "symmetry": "Bu (⊥ b)", "relative_intensity": 81, "raman_active": false, "kinetic_energy": "F 69%, Mg 30%", "motion": "stretches Mg–F"}]}, "ground_state": {"method": "r²SCAN", "program": "dft", "energy_above_hull_meV_per_atom": 41, "magnetic_order": "none"}, "notes_on_the_results": {"notes": ["The second strongest line, at 606 cm⁻¹, is 81% as strong as the strongest, so a small error could make them change places.", "The Born charges, as means over directions and each element's atoms, are 3.60 for Y, 2.17 for Mg and −1.17 for F. A line's dipole needn't follow from the mean Born charges, since their principal values run from −1.84 to −0.69 for F.", "The remaining notes are on the crystal's structure and ground state.", "Learned potentials relaxed some other structures of this formula and put them higher, and DFT didn't calculate them, so one may still be lower."]}, "run_times": {"this_property": ["r²SCAN DFPT Γ-point phonons, permittivity and Born charges with their ground state (11 atoms, 75 k-points, further k-points of its own for the field's response): 37 s on 16 vCPUs (Intel Xeon)."]}}